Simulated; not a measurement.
{"formula": "Mg4CoZn", "space_group": "I4/mcm", "property": "magnetic ground state among collinear orders", "method": {"name": "r²SCAN", "program": "dft", "known_error": "On metals of V to Ni other than oxides and halides in our tests, it told rightly whether a magnet has a net moment or is an antiferromagnet in 82 of 96, made strong magnets' net moments 14% too large on average, and gave moments to 13 of 22 that have no magnetic order. Its competing phases and elements may have used any of our builds. Put on one zero, their energies agreed within 0.13 meV per atom in nine of ten, but about one magnetic run in fifty ended in another state."}, "notes": ["The moments are spins alone, and a site's is that within a sphere whose radius is about 0.4 of its atom's shortest bond.", "r²SCAN puts the magnetic metals Cr, Fe and Co too low in energy beside many of their compounds, so one that has been made can seem unstable, most of all where that element is among its competing phases.", "Plain r²SCAN's moments in the antiferromagnetic metals that we tested were about right where the measured ones are large, but 1 to 2 μB too high where those are about 2 μB or less. Plain r²SCAN also gives moments, small or large, to many metals that have no magnetic order."], "caution": "Some of these results are doubtful; see the notes after them.", "values": {"magnetic_order": "antiferromagnetic", "kind_of_order_is_decided_in_this_method": true, "net_moment_μB_per_formula_unit": 0.0, "site_moments_μB": {"Co": [1.43, -1.43]}, "list_of_orders": [{"order": "the ground state's order (spins opposed in all of the Co–Co pairs at 4.50 Å and none at 5.47 Å)", "energy_meV_per_magnetic_atom": -132}, {"order": "spins opposed in all of the Co–Co pairs at 4.50 Å and all at 5.47 Å", "energy_meV_per_magnetic_atom": -88}, {"order": "spins opposed in half of the Co–Co pairs at 4.50 Å and none at 5.47 Å (1.1 μB on Co)", "energy_meV_per_magnetic_atom": -25}, {"order": "spins opposed in half of the Co–Co pairs at 4.50 Å and all at 5.47 Å (1.0 μB on Co)", "energy_meV_per_magnetic_atom": -21}, {"order": "parallel spins (1.0 μB on Co)", "energy_meV_per_magnetic_atom": 0}]}, "structure": {"cell": {"a": 6.367, "c": 11.038}, "sites": [["Mg", "16l", 0.1744, 0.6744, 0.1365], ["Co", "4a", 0, 0, 0.25], ["Zn", "4c", 0, 0, 0]], "relaxed_in": "r²SCAN", "starting_structure": "a calculated one from the Alexandria database"}, "ground_state": {"method": "r²SCAN", "program": "dft", "energy_above_hull_meV_per_atom": 115}, "notes_on_the_results": {"notes": ["By their coarse meshes of k-points, the list's energies can be several meV off.", "Spins are opposed in all of the Co–Co pairs at 4.50 Å and in none at 5.52 Å. The spins form alternating (100) layers, 3.2 Å apart.", "This is the lowest state found from eight collinear starts. The list's distances and energies, per Co, are from rougher runs with fewer k-points, on the structure relaxed from parallel spins. With the two compared states relaxed and with the full k-points, this state lies 134 meV per Co below parallel spins. The list leaves out further states, from −10.6 up."]}}